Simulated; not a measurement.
{"formula": "GaN", "space_group": "P6_3mc", "property": "an insulator's quasiparticle gap, with spin–orbit coupling", "method": {"name": "G₀W₀ with spin–orbit coupling, starting from the crystal as relaxed in r²SCAN", "program": "dft", "run_in": "G₀W₀ with spin–orbit coupling", "as_run": ["G₀W₀ from r²SCAN, by the DFT code, on the structure that r²SCAN relaxed in the DFT code, with the screening's full dependence on frequency and without phonons. Each band edge is then moved as spin–orbit coupling moves it in r²SCAN."], "by_quantity": ["band gap, least direct gap: G₀W₀ from r²SCAN, plus r²SCAN's shift by spin–orbit coupling"], "in_general": "One step of many-body perturbation theory corrects the band edges, usually r²SCAN's. With elements beyond Ni, each then moves as spin–orbit coupling moves it in r²SCAN. Excitons and phonons are left out. On 23 heavy-atom crystals it missed measured gaps by 0.2 eV on average and 0.9 at worst, mostly too wide. Beyond those, CsF's was 0.8 too narrow. Copper's filled d levels make gaps about 1 eV too narrow, probably partly because our basis is incomplete. The DFT code calculates the quasiparticle levels, and r²SCAN's with and without the coupling. Our own scripts extrapolate the first in plane waves and k-points, interpolate them onto the crystal's denser bands, and add the coupling's effect.", "caveats": ["No parameter was fitted to measurement, but r²SCAN is G₀W₀'s usual start here because it came nearest to measured gaps in tests, which may have included this crystal."]}, "notes": ["G₀W₀ from r²SCAN, by the DFT code, on the structure that r²SCAN relaxed in the DFT code, with the screening's full dependence on frequency and without phonons. Each band edge is then moved as spin–orbit coupling moves it in r²SCAN."], "structure": {"cell": {"a": 3.183, "c": 5.183}, "sites": [["Ga", "2b", "1/3", "2/3", 0], ["N", "2b", "1/3", "2/3", 0.3769]], "relaxed_in": "r²SCAN", "starting_structure": "a calculated one from the Materials Project"}, "values": {"band_gap_by_G₀W₀_plus_r²SCAN's_shift_by_spin–orbit_coupling_in_eV": 3.5, "least_direct_gap_by_G₀W₀_plus_r²SCAN's_shift_by_spin–orbit_coupling_in_eV": 3.5, "excess_of_the_least_direct_gap_over_the_band_gap_by_G₀W₀_plus_r²SCAN's_shift_by_spin–orbit_coupling_in_eV": 0}, "notes_on_the_results": {"notes": ["Band gap in G₀W₀, with spin–orbit coupling: 3.50 eV, direct, at Γ. Without the coupling the band gap is 3.50 eV. The steps and the error that follow are of that gap.", "In r²SCAN, G₀W₀'s two edge states lie 2.35 eV apart. With bare exact exchange in place of r²SCAN's exchange and correlation they would lie 10.0 eV apart, so screening takes back 6.5 eV. The quasiparticles' weights Z are 0.79 at the top and 0.82 at the bottom.", "Convergence: 144 k-points, with the screening and the empty bands cut off at 100 eV, give an unconverged 3.29 eV. Extrapolating the mesh, from 75 and 144 points, changes that by +0.02 eV. Extrapolating the basis, by runs with harder PAW files and cutoffs of up to 400 eV on a coarser mesh, and by a remainder that is fitted to higher cutoffs in small cells, changes it by +0.19 eV. The numerical error is about ±0.06 eV, mostly from the basis."], "on_the_method": {"caveats": ["The numerical error is about ±0.06 eV, mostly from the basis."], "uncertainty_of_the_calculation": {"band gap": "0.06 eV"}}}, "run_times": {"this_calculation": ["G₀W₀@r²SCAN quasiparticle energies with their ground state, 6 runs (4 atoms): from 13 s (18 k-points, 121 bands, 100 eV screening cutoff) to 13 min (18 k-points, 852 bands, 400 eV screening cutoff) on 4 vCPUs (Intel Xeon), summing to 20 min.", "r²SCAN single point with band energies (4 atoms, 245 k-points, bands at 25 k-points): 7 s on 4 vCPUs (Intel Xeon).", "r²SCAN+SOC single point with band energies (4 atoms, 245 k-points, with a search for the band edges over many further k-points): 25 s on 4 vCPUs (Intel Xeon).", "Together these used 84 vCPU-minutes."]}}